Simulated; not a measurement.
{"formula": "Cs3TiF6", "space_group": "Immm", "property": "magnetic ordering temperature, exchange couplings and magnons", "method": {"name": "r²SCAN+U (U = 1.4 eV on Ti) fit to collinear orders' energies, with a classical Monte Carlo", "program": "The DFT code and UppASD 6.0.2", "known_error": "On oxides and fluorides with a U it was mostly too low, and came within a quarter of the measured ordering temperature for 7 of 9 in our first test but only 1 of 11 in a second, where it gave 0.1 to 2 times the measured one, and it was far too high for a ferromagnetic iodide."}, "notes": ["These values belong to the calculated collinear order, which may well not be the real one, and another order would have others.", "The couplings are from the energies of collinear orders, with the relaxed crystal held. 12 runs were made, in cells of up to 40 atoms. The k-meshes have 12 to 30 points.", "The remaining notes are on the crystal's structure and ground state.", "In our tests on five chlorides and bromides, the gap in r²SCAN with a U was up to 1.5 eV too narrow. We have tested no fluoride, whose gap may be several eV too narrow.", "r²SCAN+U can choose the wrong magnetic order, or give one to a crystal that really has none.", "A U can give moments to a compound with one d electron that really has none, as it does the metal SrVO₃, and VO₂, whose ions really pair.", "With a U, an order of the d orbitals can distort a crystal far more than it really does."], "caution": "Some of these results are doubtful; see the notes after them.", "structure": {"cell": {"a": 6.588, "b": 6.89, "c": 9.606}, "sites": [["Cs", "2a", 0, 0, 0], ["Cs", "4j", 0.5, 0, 0.2564], ["Ti", "2c", 0.5, 0.5, 0], ["F", "4i", 0, 0, 0.2912], ["F", "8n", 0.2926, 0.2944, 0]], "relaxed_in": "r²SCAN+U (U = 1.4 eV on Ti)", "starting_structure": "a calculated one from the Materials Project"}, "values": {"curie_temperature_K": null}, "ground_state": {"method": "r²SCAN+U", "program": "dft", "energy_above_hull_meV_per_atom": 0, "magnetic_order": "ferromagnetic", "kind_of_order_is_decided_in_this_method": false}, "notes_on_the_results": {"notes": ["The fit is too poor for any of the figures below to be given as a value. Such a misfit comes from couplings of more than two spins, from orbitals that are filled differently in different orders, or from longer couplings than could be fitted.", "They are fitted to E = −Σ J e·e over pairs of unit vectors, so a positive J favours parallel spins. There are 3 couplings, out to 6.9 Å, which take in those of longer bonds. Of the couplings, 2 are too small to tell from none, and taken as none. The fit misses the energies by 0.00 meV per spin, where those energies span 0.03 meV per spin. The spins are Ti 1.0 μB, by the orders' net moments.", "No coupling reaches 0.01 meV, so its spins are as good as free, and there are no values.", "The remaining notes are on the crystal's structure and ground state.", "The crystal's relaxation began in space group Fm-3m with 10 atoms in the primitive cell, and didn't keep that symmetry.", "The magnetic order is undecided, since the lowest states are too close to rank with confidence."]}, "run_times": {"this_property": ["r²SCAN+U single point, 6 runs (spin-polarised): from 8 s (20 atoms, 30 k-points) to 27 s (40 atoms, 12 k-points) on 16 vCPUs, summing to 1.8 min.", "r²SCAN+U single point, 6 runs (20 atoms, 24 k-points, spin-polarised): 18 to 39 s each on 4 vCPUs (Intel Xeon), summing to 2.6 min.", "Together these used 39 vCPU-minutes."]}}